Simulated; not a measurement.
{"series": "Bilayers of one compound, octahedral (T), with a centre of inversion", "what_changes": "the compound", "about": "These values are gathered from the members' own records, and the series may have further members that aren't given here. A pair of members is compared in the methods that have both. The methods disagree on it if two put it in opposite orders, each by more than any stated margin, and it's otherwise too close to tell if one is within that margin. Signs are counted likewise. A percentage is null where the mean size is within the margin. Agreement between methods doesn't show that they're right.", "quantities": [{"quantity": "the barrier to sliding out of the lower hollow, in meV per cell"}, {"quantity": "the binding energy, in meV/Å²"}, {"quantity": "the spacing in the lower hollow, in Å", "methods_and_checks": ["Plane-wave PAW DFT in VASP, for free-standing layers with static nuclei, each in its method's own structure. Any values in HSE06 or the RPA are instead single points on the r²SCAN+rVV10 structures. Each layer's type of structure is assumed, and it may never have been made in that form. r²SCAN+rVV10's steps are 10% off measured ones in bilayers and 20% in thicker stacks, for BN and dichalcogenides. It puts MoS₂'s above those of WS₂, MoSe₂ and WSe₂, where the one study of all four puts it lowest. Barriers, binding energies and gaps weren't checked against measurements, and the one wall's width that was is 51% too large. "], "members": [{"member": "Two layers of CdI₂-type ZnCl₂, parallel", "note": "Its own record lists a doubt.", "r²SCAN+rVV10": 3.097, "LDA": 2.992}, {"member": "Two layers of PtS₂, parallel", "r²SCAN+rVV10": 2.773, "LDA": 2.206}, {"member": "PtSSe (Se–Pt–S from the bottom) on PtSSe (S–Pt–Se from the bottom), parallel", "r²SCAN+rVV10": 3.08, "LDA": 2.524}, {"member": "PtSSe (S–Pt–Se from the bottom) on PtSSe (Se–Pt–S from the bottom), parallel", "r²SCAN+rVV10": 2.57, "LDA": 2.113}, {"member": "Two layers of MgCl₂, parallel", "r²SCAN+rVV10": 3.131, "LDA": 2.964}, {"member": "Two layers of HfS₂, parallel", "r²SCAN+rVV10": 3.025, "LDA": 2.792}, {"member": "Two layers of SnS₂, parallel", "r²SCAN+rVV10": 3.055, "LDA": 2.749}, {"member": "HfSSe (Se–Hf–S from the bottom) on HfSSe (S–Hf–Se from the bottom), parallel", "r²SCAN+rVV10": 3.13, "LDA": 2.854}, {"member": "HfSSe (S–Hf–Se from the bottom) on HfSSe (Se–Hf–S from the bottom), parallel", "r²SCAN+rVV10": 3.025, "LDA": 2.813}, {"member": "Two layers of PtSe₂, parallel", "note": "In LDA a gap is under 0.15 eV, or closed. So small a gap is rough, since the k-mesh and the smearing can move it by a few hundredths of an eV or more. Its own record lists a doubt.", "r²SCAN+rVV10": 2.856, "LDA": 2.332}, {"member": "Two layers of CdI₂-type ZnBr₂, parallel", "note": "Its own record lists a doubt.", "r²SCAN+rVV10": 3.293, "LDA": 3.14}, {"member": "ZrSSe (Se–Zr–S from the bottom) on ZrSSe (S–Zr–Se from the bottom), parallel", "r²SCAN+rVV10": 3.082, "LDA": 2.791}, {"member": "ZrSSe (S–Zr–Se from the bottom) on ZrSSe (Se–Zr–S from the bottom), parallel", "r²SCAN+rVV10": 3.008, "LDA": 2.782}, {"member": "SnSSe (Se–Sn–S from the bottom) on SnSSe (S–Sn–Se from the bottom), parallel", "r²SCAN+rVV10": 3.189, "LDA": 2.845}, {"member": "SnSSe (S–Sn–Se from the bottom) on SnSSe (Se–Sn–S from the bottom), parallel", "r²SCAN+rVV10": 2.977, "LDA": 2.617}, {"member": "Two layers of HfSe₂, parallel", "note": "In LDA a gap is under 0.15 eV, or closed. So small a gap is rough, since the k-mesh and the smearing can move it by a few hundredths of an eV or more. Its own record lists a doubt.", "r²SCAN+rVV10": 3.119, "LDA": 2.855}, {"member": "Two layers of ZrSe₂, parallel", "note": "In LDA and rev-vdW-DF2 with spin–orbit coupling a gap is under 0.15 eV, or closed. So small a gap is rough, since the k-mesh and the smearing can move it by a few hundredths of an eV or more. Its own record lists a doubt.", "r²SCAN+rVV10": 3.076, "LDA": 2.8}, {"member": "Two layers of CdCl₂, parallel", "r²SCAN+rVV10": 2.978, "LDA": 2.853}, {"member": "Two layers of SnSe₂, parallel", "r²SCAN+rVV10": 3.104, "LDA": 2.708}, {"member": "Two layers of MgBr₂, parallel", "r²SCAN+rVV10": 3.295, "LDA": 3.13}, {"member": "Two layers of CdBr₂, parallel", "r²SCAN+rVV10": 3.192, "LDA": 3.013}, {"member": "Two layers of CdI₂-type ZnI₂, parallel", "note": "Its own record lists a doubt.", "r²SCAN+rVV10": 3.58, "LDA": 3.372}, {"member": "Two layers of CdI₂-type CaCl₂, parallel", "r²SCAN+rVV10": 2.895, "LDA": 2.731}, {"member": "Two layers of MgI₂, parallel", "r²SCAN+rVV10": 3.569, "LDA": 3.376}, {"member": "Two layers of GeI₂, parallel", "note": "Its HSE06 values are at 480 eV and 9×9 k-points, which is finer than in most cases.", "r²SCAN+rVV10": 3.422, "LDA": 3.199}, {"member": "Two layers of CdI₂-type CaBr₂, parallel", "r²SCAN+rVV10": 3.155, "LDA": 2.985}, {"member": "Two layers of CdI₂, parallel", "r²SCAN+rVV10": 3.495, "LDA": 3.28}, {"member": "BiTeCl (Cl–Bi–Te from the bottom) on BiTeCl (Te–Bi–Cl from the bottom), parallel", "r²SCAN+rVV10": 2.654, "LDA": 2.504}, {"member": "BiTeCl (Te–Bi–Cl from the bottom) on BiTeCl (Cl–Bi–Te from the bottom), parallel", "r²SCAN+rVV10": 3.273, "LDA": 2.882}, {"member": "BiTeBr (Br–Bi–Te from the bottom) on BiTeBr (Te–Bi–Br from the bottom), parallel", "r²SCAN+rVV10": 2.986, "LDA": 2.756}, {"member": "BiTeBr (Te–Bi–Br from the bottom) on BiTeBr (Br–Bi–Te from the bottom), parallel", "r²SCAN+rVV10": 3.232, "LDA": 2.827}, {"member": "Two layers of CdI₂-type PbCl₂, parallel", "r²SCAN+rVV10": 2.618, "LDA": 2.458}, {"member": "BiTeI (I–Bi–Te from the bottom) on BiTeI (Te–Bi–I from the bottom), parallel", "note": "Its HSE06 values are at 380 eV and 9×9 k-points, which is finer than in most cases.", "r²SCAN+rVV10": 3.354, "LDA": 3.096}, {"member": "BiTeI (Te–Bi–I from the bottom) on BiTeI (I–Bi–Te from the bottom), parallel", "r²SCAN+rVV10": 3.145, "LDA": 2.731}, {"member": "Two layers of CdI₂-type PbBr₂, parallel", "r²SCAN+rVV10": 2.987, "LDA": 2.756}, {"member": "Two layers of CaI₂, parallel", "r²SCAN+rVV10": 3.46, "LDA": 3.249}], "agreement": {"margin": 0.005, "all methods": {"on_each_member's_sign": {"agree": 36, "disagree": 0}, "on_each_pair's_order": {"agree": 532, "disagree": 81, "too_close_to_tell": 17}}, "LDA against r²SCAN+rVV10": {"on_each_member's_sign": {"agree": 36, "disagree": 0}, "on_each_pair's_order": {"agree": 538, "disagree": 78, "too_close_to_tell": 14}, "mean_difference": -0.272, "mean_absolute_difference_as_percent_of_the_mean_size": 8.8, "mean_absolute_difference_in_changes_between_members_as_percent_of_their_mean_size": 49.6}}}, {"quantity": "the gap in the hollow that is lower in r²SCAN+rVV10, in eV", "methods_and_checks": ["Plane-wave PAW DFT in VASP, for free-standing layers with static nuclei, each in its method's own structure. Any values in HSE06 or the RPA are instead single points on the r²SCAN+rVV10 structures. Each layer's type of structure is assumed, and it may never have been made in that form. r²SCAN+rVV10's steps are 10% off measured ones in bilayers and 20% in thicker stacks, for BN and dichalcogenides. It puts MoS₂'s above those of WS₂, MoSe₂ and WSe₂, where the one study of all four puts it lowest. Barriers, binding energies and gaps weren't checked against measurements, and the one wall's width that was is 51% too large. "], "members": [{"member": "Two layers of CdI₂-type ZnCl₂, parallel", "note": "Its own record lists a doubt.", "r²SCAN+rVV10": 5.135, "LDA": 4.347, "HSE06": 6.033}, {"member": "Two layers of PtS₂, parallel", "r²SCAN+rVV10": 1.227, "LDA": 0.623, "HSE06": 1.799}, {"member": "PtSSe (Se–Pt–S from the bottom) on PtSSe (S–Pt–Se from the bottom), parallel", "r²SCAN+rVV10": 1.239, "LDA": 0.55, "HSE06": 1.684}, {"member": "PtSSe (S–Pt–Se from the bottom) on PtSSe (Se–Pt–S from the bottom), parallel", "r²SCAN+rVV10": 0.716, "LDA": 0.247, "HSE06": 1.198}, {"member": "Two layers of MgCl₂, parallel", "r²SCAN+rVV10": 6.815, "LDA": 5.849, "HSE06": 7.354}, {"member": "Two layers of HfS₂, parallel", "r²SCAN+rVV10": 1.55, "LDA": 0.877, "HSE06": 2.031}, {"member": "Two layers of SnS₂, parallel", "r²SCAN+rVV10": 1.896, "LDA": 1.391, "HSE06": 2.402}, {"member": "HfSSe (Se–Hf–S from the bottom) on HfSSe (S–Hf–Se from the bottom), parallel", "r²SCAN+rVV10": 1.085, "LDA": 0.424, "HSE06": 1.479}, {"member": "HfSSe (S–Hf–Se from the bottom) on HfSSe (Se–Hf–S from the bottom), parallel", "r²SCAN+rVV10": 1.077, "LDA": 0.409, "HSE06": 1.477}, {"member": "Two layers of PtSe₂, parallel", "note": "In LDA a gap is under 0.15 eV, or closed. So small a gap is rough, since the k-mesh and the smearing can move it by a few hundredths of an eV or more. Its own record lists a doubt.", "r²SCAN+rVV10": 0.715, "LDA": 0.133, "HSE06": 1.073}, {"member": "Two layers of CdI₂-type ZnBr₂, parallel", "note": "Its own record lists a doubt.", "r²SCAN+rVV10": 3.976, "LDA": 3.283, "HSE06": 4.739}, {"member": "ZrSSe (Se–Zr–S from the bottom) on ZrSSe (S–Zr–Se from the bottom), parallel", "r²SCAN+rVV10": 1.006, "LDA": 0.404, "HSE06": 1.407}, {"member": "ZrSSe (S–Zr–Se from the bottom) on ZrSSe (Se–Zr–S from the bottom), parallel", "r²SCAN+rVV10": 0.989, "LDA": 0.376, "HSE06": 1.398}, {"member": "SnSSe (Se–Sn–S from the bottom) on SnSSe (S–Sn–Se from the bottom), parallel", "r²SCAN+rVV10": 1.219, "LDA": 0.731, "HSE06": 1.633}, {"member": "SnSSe (S–Sn–Se from the bottom) on SnSSe (Se–Sn–S from the bottom), parallel", "r²SCAN+rVV10": 1.242, "LDA": 0.786, "HSE06": 1.658}, {"member": "Two layers of HfSe₂, parallel", "note": "In LDA a gap is under 0.15 eV, or closed. So small a gap is rough, since the k-mesh and the smearing can move it by a few hundredths of an eV or more. Its own record lists a doubt.", "r²SCAN+rVV10": 0.865, "LDA": 0.194, "HSE06": 1.217}, {"member": "Two layers of ZrSe₂, parallel", "note": "In LDA and rev-vdW-DF2 with spin–orbit coupling a gap is under 0.15 eV, or closed. So small a gap is rough, since the k-mesh and the smearing can move it by a few hundredths of an eV or more. Its own record lists a doubt.", "r²SCAN+rVV10": 0.758, "LDA": 0.14, "HSE06": 1.115}, {"member": "Two layers of CdCl₂, parallel", "r²SCAN+rVV10": 4.451, "LDA": 3.708, "HSE06": 5.22}, {"member": "Two layers of SnSe₂, parallel", "r²SCAN+rVV10": 0.986, "LDA": 0.524, "HSE06": 1.35}, {"member": "Two layers of MgBr₂, parallel", "r²SCAN+rVV10": 5.52, "LDA": 4.589, "HSE06": 5.916}, {"member": "Two layers of CdBr₂, parallel", "r²SCAN+rVV10": 3.702, "LDA": 2.988, "HSE06": 4.306}, {"member": "Two layers of CdI₂-type ZnI₂, parallel", "note": "Its own record lists a doubt.", "r²SCAN+rVV10": 2.343, "LDA": 1.743, "HSE06": 2.91}, {"member": "Two layers of CdI₂-type CaCl₂, parallel", "r²SCAN+rVV10": 6.077, "LDA": 5.171, "HSE06": 7.081}, {"member": "Two layers of MgI₂, parallel", "r²SCAN+rVV10": 4.199, "LDA": 3.457, "HSE06": 4.544}, {"member": "Two layers of GeI₂, parallel", "note": "Its HSE06 values are at 480 eV and 9×9 k-points, which is finer than in most cases.", "r²SCAN+rVV10": 2.317, "LDA": 1.887, "HSE06": 2.698}, {"member": "Two layers of CdI₂-type CaBr₂, parallel", "r²SCAN+rVV10": 5.261, "LDA": 4.407, "HSE06": 6.094}, {"member": "Two layers of CdI₂, parallel", "r²SCAN+rVV10": 2.801, "LDA": 2.209, "HSE06": 3.33}, {"member": "BiTeCl (Cl–Bi–Te from the bottom) on BiTeCl (Te–Bi–Cl from the bottom), parallel", "r²SCAN+rVV10": 2.048, "LDA": 1.695, "HSE06": 2.361}, {"member": "BiTeCl (Te–Bi–Cl from the bottom) on BiTeCl (Cl–Bi–Te from the bottom), parallel", "r²SCAN+rVV10": 1.559, "LDA": 1.083, "HSE06": 1.833}, {"member": "BiTeBr (Br–Bi–Te from the bottom) on BiTeBr (Te–Bi–Br from the bottom), parallel", "r²SCAN+rVV10": 1.84, "LDA": 1.441, "HSE06": 2.13}, {"member": "BiTeBr (Te–Bi–Br from the bottom) on BiTeBr (Br–Bi–Te from the bottom), parallel", "r²SCAN+rVV10": 1.457, "LDA": 0.976, "HSE06": 1.712}, {"member": "Two layers of CdI₂-type PbCl₂, parallel", "r²SCAN+rVV10": 3.457, "LDA": 2.78, "HSE06": 4.032}, {"member": "BiTeI (I–Bi–Te from the bottom) on BiTeI (Te–Bi–I from the bottom), parallel", "note": "Its HSE06 values are at 380 eV and 9×9 k-points, which is finer than in most cases.", "r²SCAN+rVV10": 1.736, "LDA": 1.339, "HSE06": 1.984}, {"member": "BiTeI (Te–Bi–I from the bottom) on BiTeI (I–Bi–Te from the bottom), parallel", "r²SCAN+rVV10": 1.376, "LDA": 0.885, "HSE06": 1.608}, {"member": "Two layers of CdI₂-type PbBr₂, parallel", "r²SCAN+rVV10": 3.098, "LDA": 2.437, "HSE06": 3.567}, {"member": "Two layers of CaI₂, parallel", "r²SCAN+rVV10": 4.239, "LDA": 3.415, "HSE06": 4.892}]}]}